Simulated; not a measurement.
{"formula": "YPtAg", "space_group": "P-1", "property": "Bader charges", "method": {"name": "r²SCAN, with Bader's analysis of the density", "program": "our DFT code", "known_error": "In our tests on over 100 crystals, our DFT code's and VASP's mean charges of an element differed by 0.01 e in the median, and by about 0.3 e at most, in perchlorates, where our DFT code's match a calculation with all the electrons."}, "notes": ["A Bader charge is not an oxidation state: in a salt it's usually smaller, and in an alloy it also counts how the atoms share the space.", "Our own script averages the atoms' charges, and gives any maximum of the density on a bond between two like atoms of a non-metal or metalloid to those atoms.", "Electrons between the atoms, as in an electride, count as an atom's unless the density has a maximum there.", "The values leave out spin–orbit coupling."], "values": {"mean_charges_e": {"Y": 1.75, "Pt": -1.42, "Ag": -0.34}, "mean_basin_volumes_Å3": {"Y": 14.7, "Pt": 26.1, "Ag": 20.6}}, "structure": {"cell": {"a": 5.079, "b": 5.191, "c": 5.458, "alpha": 77.61, "beta": 86.54, "gamma": 60.97}, "sites": [["Y", "2i", 0.1918, 0.0871, 0.2104], ["Pt", "2i", 0.1496, 0.2532, 0.6868], ["Ag", "2i", 0.4759, 0.5911, 0.7318]], "relaxed_in": "r²SCAN", "starting_structure": "a calculated one from the Alexandria database"}, "ground_state": {"method": "r²SCAN", "program": "our DFT code", "energy_above_hull_meV_per_atom": 91, "magnetic_order": "none"}, "run_times": {"this_property": ["Our DFT code, r²SCAN single point with Bader charges (6 atoms, 800 k-points): 13 s on 16 vCPUs (AMD EPYC)."]}}